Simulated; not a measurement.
{"formula": "OsB2", "space_group": "P6_3/mmc", "property": "optical response and colour of a metal", "method": {"name": "r²SCAN", "program": "dft", "known_error": "In our tests on 21 metals, its reflectance near 633 nm missed the measured one by 4 percentage points in the median, but by 19 to 28 in copper, TiN and AuAl₂, and in an earlier test by 38 in VN."}, "notes": ["The spectrum is that of independent particles, without local fields or spin–orbit coupling. The free electrons' damping isn't calculated, but taken as 0.1 eV. The transitions between bands are smeared by 0.1 eV, and their lifetimes, which would smooth peaks and dips, are left out.", "A reflectance is a flat surface's at normal incidence, and the colour is that of its mirror reflection in daylight. They and ε are means over polarisations. The film is free-standing and has that mean ε, and the sunlight is AM1.5G. The sphere is far smaller than the wavelength, and a value for a range is a mean over photon energy. The dip is the lowest clear local minimum from 390 to 750 nm, and its place is only rough.", "The lowest plasmon is taken as the first energy at which ε₁ rises through zero with an ε₂ under 2, or under 5 if that zero is sharp. The strongest peak of energy loss can lie far higher."], "structure": {"cell": {"a": 2.931, "c": 7.29}, "sites": [["Os", "2c", "1/3", "2/3", 0.25], ["B", "4f", "1/3", "2/3", 0.5531]], "relaxed_in": "r²SCAN", "starting_structure": "a calculated one from the Materials Cloud three-dimensional crystals database, as copied in the data set Massive Atomic Diversity"}, "values": {"unscreened_plasma_energy_of_free_electrons_eV": 3.93, "least_unscreened_plasma_energy_over_polarisations_eV": 3.17, "polarisation_of_plasmon_and_onset": "along c", "lowest_plasmon_eV": 7.62, "interband_onset_eV": null, "reflectance_percent": {"450 nm": 49, "550 nm": 47, "633 nm": 42, "650 nm": 41}, "permittivity_at_633_nm": {"ε1": 13, "ε2": 15}, "dip_in_reflectance": {"wavelength_nm": 660, "reflectance_percent": 41}, "interband_ε2": {"0.5 eV": 41, "0.75 eV": 34, "1 eV": 19, "1.25 eV": 19, "1.5 eV": 17, "2 eV": 15, "3 eV": 18, "5 eV": 13}, "colour_CIELAB": {"L*": 74, "a*": -2, "b*": -3, "C*": 4}, "sunlight_absorbed_by_an_opaque_piece_percent": 51, "daylight_through_a_10_nm_film_percent": 22, "width_of_hyperbolic_range_eV": 0.0, "absorption_of_a_small_sphere_in_water_um2_per_um3": {"400 to 700 nm": 11, "700 to 1350 nm": 6.3}, "mean_interband_ε2_from_800_to_2500_nm": 25}, "ground_state": {"method": "r²SCAN", "program": "dft", "energy_above_hull_meV_per_atom": 13, "magnetic_order": "none"}, "notes_on_the_results": {"notes": ["The free electrons' plasma energy is 3.93 eV (3.2 across c and 5.1 along c). The plasmon is given for light polarised along c, where the crystal conducts best. That polarisation's ε₁ first rises through zero at 1.12 eV, but with an ε₂ of 22 that is too damped to count as a plasmon. The lowest zero that is sharp, or has little loss, is the plasmon at 7.62 eV. By axis, the lowest plasmons are: none under 8 eV (a zero at 0.93 eV is too damped) across c and 7.62 eV (a zero at 1.12 eV is too damped) along c.", "Up to 8 eV, the mean ε₂ of the transitions between bands has local peaks of 22 at 2.8 eV, 13 at 4.7 eV and 13 at 5.9 eV. For light polarised along c, the ε₂ of the transitions between bands is already over 1 at 0.3 eV, the lowest energy that is looked at, so no onset is given. A clear window, in which it stays under 1 just above the plasmon, is looked for only where the plasmon lies under 5 eV.", "At 633 nm, by axis, ε is 9.2 + 9.8i across c and 19 + 24i along c. Depending on the polarisation, it reflects 36% across c and 52% along c, a contrast of 16 points.", "Between 0.5 and 5 eV, a small sphere of it in water absorbs with its most prominent peak at 3.06 eV, where its cross-section for each volume is 22 μm² per μm³ and ε is 2.0 + 7.3i for the polarisation that absorbs most. By 5 eV that cross-section has risen further, to 28. The sphere's plasmon needs ε₁ near −3.5 and a small ε₂.", "From 2.91 eV to 7.39 eV, ε₁ is negative for one polarisation and positive for another, and that is the widest of several such stretches. But to count as hyperbolic it has to be larger in size than ε₂ in both, and no such range is 0.05 eV wide. Within that stretch it comes nearest at 5.64 eV, where ε is 8.0 + 9.9i across c and −5.5 + 9.4i along c.", "The remaining notes are on the crystal's structure and ground state.", "The crystal lies 13 meV per atom above another structure of this formula, a measured one (COD 1510804) in space group Pmmn."]}, "run_times": {"this_property": ["r²SCAN single point with independent-particle optics (6 atoms, 1,350 k-points, 30 empty bands): 13 min on 4 vCPUs (AMD EPYC)."]}}